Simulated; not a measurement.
{"formula": "Ba3SrZn2W2O12", "space_group": "R3m", "property": "band gap under pressure", "method": {"name": "r²SCAN, from cells of slightly less and more volume with the shape and atoms relaxed, at 0 K", "program": "dft", "known_error": "In our tests of r²SCAN on nine mostly stiff crystals without moments, the gap's dE/d ln V was on average 1.0 eV from the measured one and its dE/dP 7 meV per GPa, though a soft crystal's error per GPa can be many times that."}, "notes": ["The slopes leave out spin–orbit coupling, which can change them.", "The remaining notes are on the crystal's structure and ground state.", "In a wide-gap oxide of Ti, V, Nb, Ta, Mo or W, the gap in r²SCAN is typically 0 to 15% below the measured edge of absorption, by our tests."], "structure": {"cell": {"a": 5.716, "c": 27.984}, "sites": [["Ba", "3a", 0, 0, 0], ["Ba", "3a", 0, 0, 0.2499], ["Ba", "3a", 0, 0, 0.4997], ["Sr", "3a", 0, 0, 0.7498], ["Zn", "3a", 0, 0, 0.1246], ["Zn", "3a", 0, 0, 0.6251], ["W", "3a", 0, 0, 0.3756], ["W", "3a", 0, 0, 0.8739], ["O", "9b", 0.1576, 0.8424, 0.8339], ["O", "9b", 0.1599, 0.8401, 0.3362], ["O", "9b", 0.1745, 0.8255, 0.0816], ["O", "9b", 0.1748, 0.8252, 0.5806]], "relaxed_in": "r²SCAN", "starting_structure": "a calculated one from the Materials Project"}, "values": {"gap_slope_with_pressure_meV_per_GPa": -12.6, "gap_slope_with_log_volume_eV": 1.82, "least_direct_gap_slope_with_log_volume_eV": null, "hydrostatic_bulk_modulus_GPa": 145}, "ground_state": {"method": "r²SCAN", "program": "dft", "energy_above_hull_meV_per_atom": 6, "band_gap_eV": 3.4, "band_gap_with_spin_orbit_eV": 3.31, "magnetic_order": "none"}, "notes_on_the_results": {"notes": ["With 2% less and more volume (steps of 0.02 in ln V), and the shape and atoms relaxed, the pressure changes by +3.04 and −2.76 GPa, which is a bulk modulus of 145 GPa. Each 1% of volume changes a by 0.33% and c by 0.33%.", "The r²SCAN gap changes by −39 meV when squeezed and by +34 meV when stretched, so dE/d ln V is 1.82 eV and dE/dP is −12.6 meV per GPa.", "The least direct gap is given no slope, since the cell folds the bands of a smaller one."]}, "run_times": {"this_property": ["r²SCAN relaxation in a fixed cell, 5 runs (20 atoms, 196 k-points): from 18 s (1 step) to 34 s (7 steps) on 16 vCPUs (AMD EPYC), summing to 2.1 min.", "r²SCAN single point with band energies, 3 runs (20 atoms, 32 k-points): from 27 s (bands at 23 k-points) to 30 s (bands at 29 k-points) on 4 vCPUs (AMD EPYC), summing to 85 s.", "Together these used 40 vCPU-minutes."]}}